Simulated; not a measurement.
{"material": "amorphous B₀.₇Al₀.₃O₁.₅ on GaN", "family": "amorphous insulators on GaN and silicon carbide", "design": {"channel": "GaN", "host": "B", "guest": "Al", "share": 0.3, "nitrogen": 0}, "what": "one periodic stack of amorphous B₀.₇Al₀.₃O₁.₅ and GaN(0001), with two interfaces", "formula": "Al16Ga120B38H18N120O90", "method": "Quenched from the melt with the learned potential PET-MAD, and partly relaxed in r²SCAN with the channel's inner planes held. The barriers use this stack's line-up, HSE06 edges for the channel, and dielectric-dependent PBE0 edges for the vibrating glass. The channel is two mirrored halves, whose backs are capped with hydrogen and face each other across a gap.", "check_against_measurements": {"summary": "Barriers for holes were compared with 18 photoemission values from three groups, mostly of simple oxides on GaN. A change of insulator within one group's values was 0.63 eV off, against 1.03 eV for predicting no change, but among the metal oxides alone it was hardly better than predicting no change. Barriers for electrons failed the same check (1.6 eV off, no better than no change), and oxynitrides, the interface's own dipole and the other properties are unchecked.", "properties": {"barrier for holes": {"bar": "missed, with an error in a change of 0.63 eV, where 0.5 was allowed and predicting no change gives 1.03", "least_change_taken_as_resolved": "0.65 eV"}}, "failed": {"barrier for electrons": "an error in a change of 1.63 eV, against a bar of 0.50 and 1.60 for predicting no change"}}, "known_limit": "Against 12 measured cases on GaN and SiC, ten of this method's conduction edges were within about 0.8 eV, as often high as low. MgO's was about 3 eV too low, and that of an oxide of Al and Ti 1.5 eV too high. So a change in the barrier for electrons between insulators was no better than predicting none.", "caveats": ["By our own rule, a cell is partly crystallised if its cations' strongest Bragg peak is over half a perfect crystal's. Glassy ones have 0.15 to 0.4 of it, and some lie between.", "The hybrid's gaps of these glasses can miss those of real films by about 2 eV either way. Silica's is 9.9 eV against a measured 8.9 (Afanas'ev and Stesmans, 2000), and MgO's barriers on GaN are 2.3 eV for holes and 0.1 for electrons, against a measured 1.2 and 2.8 (Supardan and colleagues, 2019)."], "quench_ps": 13.8, "partly_crystallised": false, "strongest_bragg_peak_of_the_cations": 0.144, "barriers_ev": {"electrons": 3.97, "holes": 2.124}, "r2scan_gap_at_one_k_point_ev": 2.193, "largest_force_left_ev_angstrom": 0.388, "structure_from_learned_potential": {"lattice_angstrom": [[9.567, 5.524, 0.0], [-9.567, 5.524, 0.0], [0.0, 0.0, 48.852]], "sites_fractional": [["Ga", 0.9959, 0.5015, 0.5786], ["Ga", 0.1686, 0.8449, 0.5748], ["Ga", 0.9996, 0.0014, 0.5728], ["Ga", 0.1694, 0.3365, 0.5739], ["Ga", 0.347, 0.6719, 0.5752], ["Ga", 0.3401, 0.1671, 0.5745], ["Ga", 0.5048, 0.5023, 0.5741], ["Ga", 0.6532, 0.8259, 0.5726], ["Ga", 0.493, 0.9996, 0.573], ["Ga", 0.667, 0.3348, 0.5689], ["Ga", 0.8302, 0.6727, 0.5722], ["Ga", 0.8398, 0.1666, 0.5777], ["N", 0.1705, 0.671, 0.5655], ["N", 0.3313, 0.0035, 0.5588], ["N", 0.1709, 0.1687, 0.5618], ["N", 0.3379, 0.5025, 0.5613], ["N", 0.4985, 0.8412, 0.5586], ["N", 0.5004, 0.3354, 0.5598], ["N", 0.6622, 0.6674, 0.5592], ["N", 0.8269, 0.9952, 0.562], ["N", 0.6704, 0.1671, 0.5634], ["N", 0.8328, 0.5043, 0.5609], ["N", 0.9976, 0.8335, 0.56], ["N", 0.0003, 0.3365, 0.5626], ["Ga", 0.1674, 0.6674, 0.523], ["Ga", 0.3326, 0.0004, 0.5203], ["Ga", 0.168, 0.1672, 0.5215], ["Ga", 0.3342, 0.5007, 0.5214], ["Ga", 0.4994, 0.8339, 0.52], ["Ga", 0.4986, 0.3335, 0.5202], ["Ga", 0.6658, 0.6666, 0.5202], ["Ga", 0.832, 0.9992, 0.5216], ["Ga", 0.6675, 0.165, 0.5215], ["Ga", 0.835, 0.5017, 0.5208], ["Ga", 0.0001, 0.8335, 0.5207], ["Ga", 0.9998, 0.334, 0.5223], ["N", 0.0, 0.5, 0.5081], ["N", 0.1667, 0.8333, 0.5081], ["N", 0.0, 0.0, 0.5081], ["N", 0.1667, 0.3333, 0.5081], ["N", 0.3333, 0.6667, 0.5081], ["N", 0.3333, 0.1667, 0.5081], ["N", 0.5, 0.5, 0.5081], ["N", 0.6667, 0.8333, 0.5081], ["N", 0.5, 0.0, 0.5081], ["N", 0.6667, 0.3333, 0.5081], ["N", 0.8333, 0.6667, 0.5081], ["N", 0.8333, 0.1667, 0.5081], ["Ga", 0.0, 0.5, 0.468], ["Ga", 0.1667, 0.8333, 0.468], ["Ga", 0.0, 0.0, 0.468], ["Ga", 0.1667, 0.3333, 0.468], ["Ga", 0.3333, 0.6667, 0.468], ["Ga", 0.3333, 0.1667, 0.468], ["Ga", 0.5, 0.5, 0.468], ["Ga", 0.6667, 0.8333, 0.468], ["Ga", 0.5, 0.0, 0.468], ["Ga", 0.6667, 0.3333, 0.468], ["Ga", 0.8333, 0.6667, 0.468], ["Ga", 0.8333, 0.1667, 0.468], ["N", 0.1667, 0.6667, 0.4549], ["N", 0.3333, 1.0, 0.4549], ["N", 0.1667, 0.1667, 0.4549], ["N", 0.3333, 0.5, 0.4549], ["N", 0.5, 0.8333, 0.4549], ["N", 0.5, 0.3333, 0.4549], ["N", 0.6667, 0.6667, 0.4549], ["N", 0.8333, 1.0, 0.4549], ["N", 0.6667, 0.1667, 0.4549], ["N", 0.8333, 0.5, 0.4549], ["N", 0.0, 0.8333, 0.4549], ["N", 1.0, 0.3333, 0.4549], ["Ga", 0.1667, 0.6667, 0.4148], ["Ga", 0.3333, 1.0, 0.4148], ["Ga", 0.1667, 0.1667, 0.4148], ["Ga", 0.3333, 0.5, 0.4148], ["Ga", 0.5, 0.8333, 0.4148], ["Ga", 0.5, 0.3333, 0.4148], ["Ga", 0.6667, 0.6667, 0.4148], ["Ga", 0.8333, 1.0, 0.4148], ["Ga", 0.6667, 0.1667, 0.4148], ["Ga", 0.8333, 0.5, 0.4148], ["Ga", 0.0, 0.8333, 0.4148], ["Ga", 1.0, 0.3333, 0.4148], ["N", 0.0, 0.5, 0.4017], ["N", 0.1667, 0.8333, 0.4017], ["N", 0.0, 0.0, 0.4017], ["N", 0.1667, 0.3333, 0.4017], ["N", 0.3333, 0.6667, 0.4017], ["N", 0.3333, 0.1667, 0.4017], ["N", 0.5, 0.5, 0.4017], ["N", 0.6667, 0.8333, 0.4017], ["N", 0.5, 0.0, 0.4017], ["N", 0.6667, 0.3333, 0.4017], ["N", 0.8333, 0.6667, 0.4017], ["N", 0.8333, 0.1667, 0.4017], ["Ga", 0.0, 0.5, 0.3617], ["Ga", 0.1667, 0.8333, 0.3617], ["Ga", 0.0, 0.0, 0.3617], ["Ga", 0.1667, 0.3333, 0.3617], ["Ga", 0.3333, 0.6667, 0.3617], ["Ga", 0.3333, 0.1667, 0.3617], ["Ga", 0.5, 0.5, 0.3617], ["Ga", 0.6667, 0.8333, 0.3617], ["Ga", 0.5, 0.0, 0.3617], ["Ga", 0.6667, 0.3333, 0.3617], ["Ga", 0.8333, 0.6667, 0.3617], ["Ga", 0.8333, 0.1667, 0.3617], ["N", 0.1667, 0.6667, 0.3486], ["N", 0.3333, 1.0, 0.3486], ["N", 0.1667, 0.1667, 0.3486], ["N", 0.3333, 0.5, 0.3486], ["N", 0.5, 0.8333, 0.3486], ["N", 0.5, 0.3333, 0.3486], ["N", 0.6667, 0.6667, 0.3486], ["N", 0.8333, 1.0, 0.3486], ["N", 0.6667, 0.1667, 0.3486], ["N", 0.8333, 0.5, 0.3486], ["N", 0.0, 0.8333, 0.3486], ["N", 1.0, 0.3333, 0.3486], ["H", 0.3333, 1.0, 0.3277], ["H", 0.1667, 0.1667, 0.3277], ["H", 0.3333, 0.5, 0.3277], ["H", 0.5, 0.8333, 0.3277], ["H", 0.6667, 0.6667, 0.3277], ["H", 0.6667, 0.1667, 0.3277], ["H", 0.8333, 0.5, 0.3277], ["H", 0.0, 0.8333, 0.3277], ["H", 1.0, 0.3333, 0.3277], ["Ga", 0.0033, 0.5054, 0.0021], ["Ga", 0.1668, 0.8331, 0.0011], ["Ga", 0.997, 0.9945, 0.9994], ["Ga", 0.1643, 0.3268, 0.0022], ["Ga", 0.3281, 0.6631, 0.0015], ["Ga", 0.3318, 0.175, 0.9984], ["Ga", 0.5062, 0.5166, 0.0011], ["Ga", 0.6506, 0.8176, 0.9997], ["Ga", 0.5062, 0.9994, 0.9989], ["Ga", 0.675, 0.3434, 0.9987], ["Ga", 0.8347, 0.6652, 0.0014], ["Ga", 0.833, 0.1681, 0.9991], ["N", 0.1676, 0.6678, 0.015], ["N", 0.3385, 0.0065, 0.0102], ["N", 0.1619, 0.1602, 0.0142], ["N", 0.3301, 0.4942, 0.0138], ["N", 0.4947, 0.8305, 0.0141], ["N", 0.5052, 0.3424, 0.0108], ["N", 0.6741, 0.6707, 0.0157], ["N", 0.8251, 0.9943, 0.0102], ["N", 0.6685, 0.1728, 0.012], ["N", 0.8369, 0.5013, 0.0147], ["N", 0.0002, 0.8316, 0.0138], ["N", 0.0014, 0.3355, 0.0137], ["Ga", 0.1669, 0.6667, 0.054], ["Ga", 0.3347, 0.0014, 0.052], ["Ga", 0.1662, 0.1653, 0.0535], ["Ga", 0.333, 0.4991, 0.0536], ["Ga", 0.4997, 0.8333, 0.0535], ["Ga", 0.5013, 0.3348, 0.0521], ["Ga", 0.6679, 0.6675, 0.0544], ["Ga", 0.8322, 0.999, 0.052], ["Ga", 0.6673, 0.1681, 0.0524], ["Ga", 0.8335, 0.5001, 0.0538], ["Ga", 0.9998, 0.833, 0.0533], ["Ga", 0.0002, 0.3338, 0.0534], ["N", 0.0, 0.5, 0.0663], ["N", 0.1667, 0.8333, 0.0663], ["N", 0.0, 0.0, 0.0663], ["N", 0.1667, 0.3333, 0.0663], ["N", 0.3333, 0.6667, 0.0663], ["N", 0.3333, 0.1667, 0.0663], ["N", 0.5, 0.5, 0.0663], ["N", 0.6667, 0.8333, 0.0663], ["N", 0.5, 0.0, 0.0663], ["N", 0.6667, 0.3333, 0.0663], ["N", 0.8333, 0.6667, 0.0663], ["N", 0.8333, 0.1667, 0.0663], ["Ga", 0.0, 0.5, 0.1063], ["Ga", 0.1667, 0.8333, 0.1063], ["Ga", 0.0, 0.0, 0.1063], ["Ga", 0.1667, 0.3333, 0.1063], ["Ga", 0.3333, 0.6667, 0.1063], ["Ga", 0.3333, 0.1667, 0.1063], ["Ga", 0.5, 0.5, 0.1063], ["Ga", 0.6667, 0.8333, 0.1063], ["Ga", 0.5, 0.0, 0.1063], ["Ga", 0.6667, 0.3333, 0.1063], ["Ga", 0.8333, 0.6667, 0.1063], ["Ga", 0.8333, 0.1667, 0.1063], ["N", 0.1667, 0.6667, 0.1194], ["N", 0.3333, 1.0, 0.1194], ["N", 0.1667, 0.1667, 0.1194], ["N", 0.3333, 0.5, 0.1194], ["N", 0.5, 0.8333, 0.1194], ["N", 0.5, 0.3333, 0.1194], ["N", 0.6667, 0.6667, 0.1194], ["N", 0.8333, 1.0, 0.1194], ["N", 0.6667, 0.1667, 0.1194], ["N", 0.8333, 0.5, 0.1194], ["N", 0.0, 0.8333, 0.1194], ["N", 1.0, 0.3333, 0.1194], ["Ga", 0.1667, 0.6667, 0.1595], ["Ga", 0.3333, 1.0, 0.1595], ["Ga", 0.1667, 0.1667, 0.1595], ["Ga", 0.3333, 0.5, 0.1595], ["Ga", 0.5, 0.8333, 0.1595], ["Ga", 0.5, 0.3333, 0.1595], ["Ga", 0.6667, 0.6667, 0.1595], ["Ga", 0.8333, 1.0, 0.1595], ["Ga", 0.6667, 0.1667, 0.1595], ["Ga", 0.8333, 0.5, 0.1595], ["Ga", 0.0, 0.8333, 0.1595], ["Ga", 1.0, 0.3333, 0.1595], ["N", 0.0, 0.5, 0.1726], ["N", 0.1667, 0.8333, 0.1726], ["N", 0.0, 0.0, 0.1726], ["N", 0.1667, 0.3333, 0.1726], ["N", 0.3333, 0.6667, 0.1726], ["N", 0.3333, 0.1667, 0.1726], ["N", 0.5, 0.5, 0.1726], ["N", 0.6667, 0.8333, 0.1726], ["N", 0.5, 0.0, 0.1726], ["N", 0.6667, 0.3333, 0.1726], ["N", 0.8333, 0.6667, 0.1726], ["N", 0.8333, 0.1667, 0.1726], ["Ga", 0.0, 0.5, 0.2127], ["Ga", 0.1667, 0.8333, 0.2127], ["Ga", 0.0, 0.0, 0.2127], ["Ga", 0.1667, 0.3333, 0.2127], ["Ga", 0.3333, 0.6667, 0.2127], ["Ga", 0.3333, 0.1667, 0.2127], ["Ga", 0.5, 0.5, 0.2127], ["Ga", 0.6667, 0.8333, 0.2127], ["Ga", 0.5, 0.0, 0.2127], ["Ga", 0.6667, 0.3333, 0.2127], ["Ga", 0.8333, 0.6667, 0.2127], ["Ga", 0.8333, 0.1667, 0.2127], ["N", 0.1667, 0.6667, 0.2258], ["N", 0.3333, 1.0, 0.2258], ["N", 0.1667, 0.1667, 0.2258], ["N", 0.3333, 0.5, 0.2258], ["N", 0.5, 0.8333, 0.2258], ["N", 0.5, 0.3333, 0.2258], ["N", 0.6667, 0.6667, 0.2258], ["N", 0.8333, 1.0, 0.2258], ["N", 0.6667, 0.1667, 0.2258], ["N", 0.8333, 0.5, 0.2258], ["N", 0.0, 0.8333, 0.2258], ["N", 1.0, 0.3333, 0.2258], ["H", 0.3333, 1.0, 0.2466], ["H", 0.1667, 0.1667, 0.2466], ["H", 0.3333, 0.5, 0.2466], ["H", 0.5, 0.8333, 0.2466], ["H", 0.6667, 0.6667, 0.2466], ["H", 0.6667, 0.1667, 0.2466], ["H", 0.8333, 0.5, 0.2466], ["H", 0.0, 0.8333, 0.2466], ["H", 1.0, 0.3333, 0.2466], ["O", 0.3103, 0.6291, 0.9646], ["O", 0.7946, 0.6362, 0.965], ["B", 0.2178, 0.2255, 0.9482], ["O", 0.907, 0.7087, 0.7967], ["O", 0.9116, 0.8067, 0.6825], ["O", 0.6871, 0.5868, 0.8201], ["Al", 0.042, 0.6897, 0.7786], ["O", 0.9841, 0.5161, 0.7722], ["O", 0.0846, 0.6833, 0.9232], ["Al", 0.8824, 0.3755, 0.9421], ["O", 0.1578, 0.7897, 0.9651], ["O", 0.811, 0.9506, 0.6456], ["B", 0.7004, 0.5763, 0.6205], ["O", 0.6982, 0.9334, 0.8815], ["O", 0.3213, 0.2273, 0.9633], ["O", 0.7485, 0.6922, 0.8902], ["O", 0.3533, 0.0398, 0.6464], ["B", 0.3776, 0.6516, 0.8603], ["O", 0.4379, 0.8817, 0.8039], ["O", 0.4393, 0.1856, 0.6085], ["O", 0.7977, 0.6936, 0.6084], ["B", 0.7603, 0.0196, 0.7073], ["O", 0.3162, 0.7114, 0.8462], ["O", 0.4575, 0.9632, 0.7367], ["B", 0.8653, 0.3323, 0.6874], ["Al", 0.6807, 0.8341, 0.7702], ["O", 0.6135, 0.9456, 0.8347], ["Al", 0.619, 0.6881, 0.8309], ["O", 0.5098, 0.7427, 0.6501], ["B", 0.4035, 0.0516, 0.6211], ["O", 0.1303, 0.2739, 0.9636], ["O", 0.2016, 0.7877, 0.7944], ["O", 0.0053, 0.7018, 0.65], ["B", 0.7423, 0.5186, 0.9498], ["O", 0.8928, 0.2396, 0.9636], ["B", 0.6825, 0.1739, 0.6537], ["B", 0.4238, 0.628, 0.9548], ["O", 0.4178, 0.9536, 0.6073], ["B", 0.4465, 0.6843, 0.6269], ["B", 0.6673, 0.233, 0.9017], ["O", 0.3001, 0.1558, 0.8742], ["O", 0.7654, 0.4952, 0.8777], ["B", 0.9141, 0.7934, 0.7722], ["O", 0.0138, 0.1507, 0.6532], ["O", 0.9144, 0.3326, 0.7144], ["O", 0.7215, 0.515, 0.6427], ["O", 0.4286, 0.3162, 0.6602], ["O", 0.4714, 0.6207, 0.8513], ["Al", 0.3492, 0.8155, 0.9001], ["B", 0.7436, 0.5727, 0.897], ["B", 0.7363, 0.9501, 0.8501], ["B", 0.5832, 0.8949, 0.8057], ["O", 0.0056, 0.7878, 0.7551], ["O", 0.6767, 0.9872, 0.7846], ["O", 0.584, 0.7535, 0.7421], ["O", 0.1557, 0.9358, 0.6059], ["O", 0.3522, 0.654, 0.8898], ["B", 0.4489, 0.6634, 0.7351], ["B", 0.3326, 0.2174, 0.6766], ["O", 0.3338, 0.4312, 0.8915], ["O", 0.1866, 0.1976, 0.9223], ["O", 0.3053, 0.5815, 0.6233], ["B", 0.0257, 0.2908, 0.9504], ["O", 0.9025, 0.4083, 0.8585], ["O", 0.4507, 0.8608, 0.9287], ["B", 0.3588, 0.0186, 0.6739], ["Al", 0.5504, 0.3377, 0.636], ["O", 0.2003, 0.3402, 0.6103], ["O", 0.6633, 0.2719, 0.6413], ["O", 0.3704, 0.9118, 0.6833], ["O", 0.0639, 0.9424, 0.6502], ["B", 0.1192, 0.8244, 0.9188], ["O", 0.8486, 0.9171, 0.9294], ["O", 0.7821, 0.3239, 0.9138], ["O", 0.2012, 0.3947, 0.6562], ["O", 0.8959, 0.5917, 0.8361], ["O", 0.4311, 0.5817, 0.9296], ["O", 0.9379, 0.479, 0.613], ["B", 0.8545, 0.4984, 0.8579], ["B", 0.3107, 0.7701, 0.7919], ["B", 0.9827, 0.1078, 0.8643], ["B", 0.9138, 0.0754, 0.6295], ["O", 0.8802, 0.0291, 0.7008], ["O", 0.0274, 0.8669, 0.9224], ["B", 0.8577, 0.2332, 0.7334], ["O", 0.757, 0.8436, 0.8432], ["B", 0.5318, 0.0724, 0.7499], ["O", 0.4189, 0.9504, 0.8726], ["B", 0.0745, 0.9608, 0.6225], ["O", 0.2025, 0.2068, 0.6804], ["O", 0.5321, 0.1856, 0.9053], ["O", 0.3126, 0.6626, 0.7795], ["O", 0.7583, 0.2315, 0.8165], ["O", 0.0034, 0.5362, 0.963], ["Al", 0.8957, 0.5239, 0.6443], ["O", 0.7111, 0.5164, 0.9231], ["O", 0.6328, 0.9287, 0.6943], ["O", 0.9163, 0.4499, 0.6739], ["O", 0.8618, 0.0952, 0.8487], ["O", 0.9673, 0.9941, 0.877], ["B", 0.1419, 0.2561, 0.6624], ["O", 0.3501, 0.1163, 0.6902], ["Al", 0.8207, 0.2374, 0.8487], ["O", 0.6172, 0.0418, 0.6449], ["O", 0.5916, 0.9938, 0.9667], ["O", 0.5373, 0.6589, 0.9727], ["Al", 0.9392, 0.974, 0.673], ["O", 0.7571, 0.0962, 0.7303], ["B", 0.2711, 0.5398, 0.7653], ["O", 0.7021, 0.152, 0.8794], ["Al", 0.8219, 0.8682, 0.8946], ["O", 0.6044, 0.178, 0.7648], ["Al", 0.2282, 0.2502, 0.8876], ["O", 0.0383, 0.3705, 0.9296], ["O", 0.9972, 0.0184, 0.6114], ["B", 0.9888, 0.7975, 0.6623], ["O", 0.3829, 0.6967, 0.7161], ["O", 0.8695, 0.1468, 0.6135], ["Al", 0.4545, 0.8674, 0.7065], ["B", 0.3686, 0.5454, 0.9048], ["O", 0.5647, 0.4803, 0.6099], ["O", 0.8924, 0.2736, 0.7617], ["B", 0.2334, 0.4383, 0.6297], ["O", 0.8452, 0.8621, 0.7713], ["Al", 0.6424, 0.9113, 0.6567], ["O", 0.3678, 0.5364, 0.7491], ["B", 0.0859, 0.6685, 0.9515], ["O", 0.0271, 0.9792, 0.9637], ["O", 0.1388, 0.4239, 0.7672], ["B", 0.8227, 0.6279, 0.8191], ["B", 0.5697, 0.9634, 0.9395], ["Al", 0.7392, 0.1724, 0.7846], ["O", 0.0915, 0.2356, 0.8663], ["B", 0.0126, 0.416, 0.7675], ["B", 0.9639, 0.9222, 0.9395], ["O", 0.249, 0.9033, 0.9069], ["O", 0.6801, 0.0437, 0.9219], ["O", 0.7287, 0.3915, 0.9615], ["O", 0.5809, 0.7648, 0.8013], ["B", 0.692, 0.0404, 0.8945], ["Al", 0.4305, 0.887, 0.8411], ["O", 0.7645, 0.2039, 0.6777], ["O", 0.5109, 0.7206, 0.6012], ["Al", 0.3736, 0.0736, 0.8894]]}, "structure_after_r2scan": {"lattice_angstrom": [[9.567, 5.524, 0.0], [-9.567, 5.524, 0.0], [0.0, 0.0, 48.852]], "sites_fractional": [["Ga", 0.9978, 0.4997, 0.5785], ["Ga", 0.168, 0.8407, 0.5745], ["Ga", 0.9996, 0.9992, 0.5731], ["Ga", 0.1698, 0.3345, 0.5744], ["Ga", 0.3478, 0.6708, 0.5749], ["Ga", 0.3393, 0.1666, 0.5741], ["Ga", 0.5064, 0.5003, 0.5746], ["Ga", 0.653, 0.8247, 0.5728], ["Ga", 0.493, 0.9987, 0.5731], ["Ga", 0.6684, 0.3334, 0.5694], ["Ga", 0.8321, 0.6711, 0.5727], ["Ga", 0.8409, 0.1635, 0.5782], ["N", 0.1715, 0.6687, 0.565], ["N", 0.3305, 0.0019, 0.5589], ["N", 0.1698, 0.1666, 0.5617], ["N", 0.3389, 0.5006, 0.5615], ["N", 0.4993, 0.8405, 0.5586], ["N", 0.5015, 0.3338, 0.5598], ["N", 0.6637, 0.6661, 0.5598], ["N", 0.8276, 0.9932, 0.562], ["N", 0.6714, 0.1656, 0.5636], ["N", 0.8342, 0.5027, 0.5611], ["N", 0.998, 0.8325, 0.56], ["N", 0.0007, 0.3341, 0.5628], ["Ga", 0.1675, 0.667, 0.523], ["Ga", 0.3324, 0.0001, 0.5204], ["Ga", 0.1677, 0.1669, 0.5216], ["Ga", 0.3343, 0.5002, 0.5215], ["Ga", 0.4995, 0.834, 0.52], ["Ga", 0.4989, 0.3334, 0.5203], ["Ga", 0.666, 0.6664, 0.5206], ["Ga", 0.8321, 0.999, 0.5217], ["Ga", 0.6678, 0.1648, 0.5217], ["Ga", 0.8351, 0.5016, 0.521], ["Ga", 0.0001, 0.8335, 0.5208], ["Ga", 0.9998, 0.3337, 0.5225], ["N", 0.0, 0.5, 0.5081], ["N", 0.1667, 0.8333, 0.5081], ["N", 0.0, 0.0, 0.5081], ["N", 0.1667, 0.3333, 0.5081], ["N", 0.3333, 0.6667, 0.5081], ["N", 0.3333, 0.1667, 0.5081], ["N", 0.5, 0.5, 0.5081], ["N", 0.6667, 0.8333, 0.5081], ["N", 0.5, 0.0, 0.5081], ["N", 0.6667, 0.3333, 0.5081], ["N", 0.8333, 0.6667, 0.5081], ["N", 0.8333, 0.1667, 0.5081], ["Ga", 0.0, 0.5, 0.468], ["Ga", 0.1667, 0.8333, 0.468], ["Ga", 0.0, 0.0, 0.468], ["Ga", 0.1667, 0.3333, 0.468], ["Ga", 0.3333, 0.6667, 0.468], ["Ga", 0.3333, 0.1667, 0.468], ["Ga", 0.5, 0.5, 0.468], ["Ga", 0.6667, 0.8333, 0.468], ["Ga", 0.5, 0.0, 0.468], ["Ga", 0.6667, 0.3333, 0.468], ["Ga", 0.8333, 0.6667, 0.468], ["Ga", 0.8333, 0.1667, 0.468], ["N", 0.1667, 0.6667, 0.4549], ["N", 0.3333, 1.0, 0.4549], ["N", 0.1667, 0.1667, 0.4549], ["N", 0.3333, 0.5, 0.4549], ["N", 0.5, 0.8333, 0.4549], ["N", 0.5, 0.3333, 0.4549], ["N", 0.6667, 0.6667, 0.4549], ["N", 0.8333, 1.0, 0.4549], ["N", 0.6667, 0.1667, 0.4549], ["N", 0.8333, 0.5, 0.4549], ["N", 0.0, 0.8333, 0.4549], ["N", 1.0, 0.3333, 0.4549], ["Ga", 0.1667, 0.6667, 0.4148], ["Ga", 0.3333, 1.0, 0.4148], ["Ga", 0.1667, 0.1667, 0.4148], ["Ga", 0.3333, 0.5, 0.4148], ["Ga", 0.5, 0.8333, 0.4148], ["Ga", 0.5, 0.3333, 0.4148], ["Ga", 0.6667, 0.6667, 0.4148], ["Ga", 0.8333, 1.0, 0.4148], ["Ga", 0.6667, 0.1667, 0.4148], ["Ga", 0.8333, 0.5, 0.4148], ["Ga", 0.0, 0.8333, 0.4148], ["Ga", 1.0, 0.3333, 0.4148], ["N", 0.0, 0.5, 0.4017], ["N", 0.1667, 0.8333, 0.4017], ["N", 0.0, 0.0, 0.4017], ["N", 0.1667, 0.3333, 0.4017], ["N", 0.3333, 0.6667, 0.4017], ["N", 0.3333, 0.1667, 0.4017], ["N", 0.5, 0.5, 0.4017], ["N", 0.6667, 0.8333, 0.4017], ["N", 0.5, 0.0, 0.4017], ["N", 0.6667, 0.3333, 0.4017], ["N", 0.8333, 0.6667, 0.4017], ["N", 0.8333, 0.1667, 0.4017], ["Ga", 0.0, 0.5, 0.3617], ["Ga", 0.1667, 0.8333, 0.3617], ["Ga", 0.0, 0.0, 0.3617], ["Ga", 0.1667, 0.3333, 0.3617], ["Ga", 0.3333, 0.6667, 0.3617], ["Ga", 0.3333, 0.1667, 0.3617], ["Ga", 0.5, 0.5, 0.3617], ["Ga", 0.6667, 0.8333, 0.3617], ["Ga", 0.5, 0.0, 0.3617], ["Ga", 0.6667, 0.3333, 0.3617], ["Ga", 0.8333, 0.6667, 0.3617], ["Ga", 0.8333, 0.1667, 0.3617], ["N", 0.1667, 0.6667, 0.3486], ["N", 0.3333, 1.0, 0.3486], ["N", 0.1667, 0.1667, 0.3486], ["N", 0.3333, 0.5, 0.3486], ["N", 0.5, 0.8333, 0.3486], ["N", 0.5, 0.3333, 0.3486], ["N", 0.6667, 0.6667, 0.3486], ["N", 0.8333, 1.0, 0.3486], ["N", 0.6667, 0.1667, 0.3486], ["N", 0.8333, 0.5, 0.3486], ["N", 0.0, 0.8333, 0.3486], ["N", 1.0, 0.3333, 0.3486], ["H", 0.3333, 1.0, 0.3277], ["H", 0.1667, 0.1667, 0.3277], ["H", 0.3333, 0.5, 0.3277], ["H", 0.5, 0.8333, 0.3277], ["H", 0.6667, 0.6667, 0.3277], ["H", 0.6667, 0.1667, 0.3277], ["H", 0.8333, 0.5, 0.3277], ["H", 0.0, 0.8333, 0.3277], ["H", 1.0, 0.3333, 0.3277], ["Ga", 0.0011, 0.5047, 0.0011], ["Ga", 0.1647, 0.8322, 0.001], ["Ga", 0.9945, 0.9929, 0.9996], ["Ga", 0.1623, 0.3261, 0.0016], ["Ga", 0.3258, 0.6609, 0.0018], ["Ga", 0.329, 0.1742, 0.9981], ["Ga", 0.5053, 0.5163, 0.0006], ["Ga", 0.6479, 0.8186, 0.9994], ["Ga", 0.5028, 0.9974, 0.9992], ["Ga", 0.6727, 0.3403, 0.9994], ["Ga", 0.8293, 0.6636, 0.0021], ["Ga", 0.8315, 0.1686, 0.9982], ["N", 0.165, 0.6664, 0.0149], ["N", 0.3358, 0.0059, 0.0103], ["N", 0.1594, 0.1599, 0.0141], ["N", 0.3287, 0.4924, 0.0138], ["N", 0.4918, 0.8289, 0.0143], ["N", 0.5033, 0.3413, 0.0106], ["N", 0.6703, 0.6715, 0.0158], ["N", 0.8237, 0.995, 0.01], ["N", 0.6668, 0.1703, 0.0121], ["N", 0.8357, 0.5006, 0.0146], ["N", 0.9977, 0.8295, 0.0138], ["N", 0.9999, 0.3355, 0.0132], ["Ga", 0.1663, 0.6663, 0.0539], ["Ga", 0.3343, 0.0014, 0.052], ["Ga", 0.1659, 0.1655, 0.0533], ["Ga", 0.3327, 0.4987, 0.0535], ["Ga", 0.4993, 0.8329, 0.0535], ["Ga", 0.5008, 0.3348, 0.052], ["Ga", 0.6673, 0.6676, 0.0544], ["Ga", 0.8317, 0.999, 0.0518], ["Ga", 0.6672, 0.1677, 0.0524], ["Ga", 0.8339, 0.5001, 0.0538], ["Ga", 0.9996, 0.8327, 0.0533], ["Ga", 0.0001, 0.334, 0.0531], ["N", 0.0, 0.5, 0.0663], ["N", 0.1667, 0.8333, 0.0663], ["N", 0.0, 0.0, 0.0663], ["N", 0.1667, 0.3333, 0.0663], ["N", 0.3333, 0.6667, 0.0663], ["N", 0.3333, 0.1667, 0.0663], ["N", 0.5, 0.5, 0.0663], ["N", 0.6667, 0.8333, 0.0663], ["N", 0.5, 0.0, 0.0663], ["N", 0.6667, 0.3333, 0.0663], ["N", 0.8333, 0.6667, 0.0663], ["N", 0.8333, 0.1667, 0.0663], ["Ga", 0.0, 0.5, 0.1063], ["Ga", 0.1667, 0.8333, 0.1063], ["Ga", 0.0, 0.0, 0.1063], ["Ga", 0.1667, 0.3333, 0.1063], ["Ga", 0.3333, 0.6667, 0.1063], ["Ga", 0.3333, 0.1667, 0.1063], ["Ga", 0.5, 0.5, 0.1063], ["Ga", 0.6667, 0.8333, 0.1063], ["Ga", 0.5, 0.0, 0.1063], ["Ga", 0.6667, 0.3333, 0.1063], ["Ga", 0.8333, 0.6667, 0.1063], ["Ga", 0.8333, 0.1667, 0.1063], ["N", 0.1667, 0.6667, 0.1194], ["N", 0.3333, 1.0, 0.1194], ["N", 0.1667, 0.1667, 0.1194], ["N", 0.3333, 0.5, 0.1194], ["N", 0.5, 0.8333, 0.1194], ["N", 0.5, 0.3333, 0.1194], ["N", 0.6667, 0.6667, 0.1194], ["N", 0.8333, 1.0, 0.1194], ["N", 0.6667, 0.1667, 0.1194], ["N", 0.8333, 0.5, 0.1194], ["N", 0.0, 0.8333, 0.1194], ["N", 1.0, 0.3333, 0.1194], ["Ga", 0.1667, 0.6667, 0.1595], ["Ga", 0.3333, 1.0, 0.1595], ["Ga", 0.1667, 0.1667, 0.1595], ["Ga", 0.3333, 0.5, 0.1595], ["Ga", 0.5, 0.8333, 0.1595], ["Ga", 0.5, 0.3333, 0.1595], ["Ga", 0.6667, 0.6667, 0.1595], ["Ga", 0.8333, 1.0, 0.1595], ["Ga", 0.6667, 0.1667, 0.1595], ["Ga", 0.8333, 0.5, 0.1595], ["Ga", 0.0, 0.8333, 0.1595], ["Ga", 1.0, 0.3333, 0.1595], ["N", 0.0, 0.5, 0.1726], ["N", 0.1667, 0.8333, 0.1726], ["N", 0.0, 0.0, 0.1726], ["N", 0.1667, 0.3333, 0.1726], ["N", 0.3333, 0.6667, 0.1726], ["N", 0.3333, 0.1667, 0.1726], ["N", 0.5, 0.5, 0.1726], ["N", 0.6667, 0.8333, 0.1726], ["N", 0.5, 0.0, 0.1726], ["N", 0.6667, 0.3333, 0.1726], ["N", 0.8333, 0.6667, 0.1726], ["N", 0.8333, 0.1667, 0.1726], ["Ga", 0.0, 0.5, 0.2127], ["Ga", 0.1667, 0.8333, 0.2127], ["Ga", 0.0, 0.0, 0.2127], ["Ga", 0.1667, 0.3333, 0.2127], ["Ga", 0.3333, 0.6667, 0.2127], ["Ga", 0.3333, 0.1667, 0.2127], ["Ga", 0.5, 0.5, 0.2127], ["Ga", 0.6667, 0.8333, 0.2127], ["Ga", 0.5, 0.0, 0.2127], ["Ga", 0.6667, 0.3333, 0.2127], ["Ga", 0.8333, 0.6667, 0.2127], ["Ga", 0.8333, 0.1667, 0.2127], ["N", 0.1667, 0.6667, 0.2258], ["N", 0.3333, 1.0, 0.2258], ["N", 0.1667, 0.1667, 0.2258], ["N", 0.3333, 0.5, 0.2258], ["N", 0.5, 0.8333, 0.2258], ["N", 0.5, 0.3333, 0.2258], ["N", 0.6667, 0.6667, 0.2258], ["N", 0.8333, 1.0, 0.2258], ["N", 0.6667, 0.1667, 0.2258], ["N", 0.8333, 0.5, 0.2258], ["N", 0.0, 0.8333, 0.2258], ["N", 1.0, 0.3333, 0.2258], ["H", 0.3333, 1.0, 0.2466], ["H", 0.1667, 0.1667, 0.2466], ["H", 0.3333, 0.5, 0.2466], ["H", 0.5, 0.8333, 0.2466], ["H", 0.6667, 0.6667, 0.2466], ["H", 0.6667, 0.1667, 0.2466], ["H", 0.8333, 0.5, 0.2466], ["H", 0.0, 0.8333, 0.2466], ["H", 1.0, 0.3333, 0.2466], ["O", 0.3, 0.6209, 0.9651], ["O", 0.7714, 0.6233, 0.9665], ["B", 0.2045, 0.2144, 0.9481], ["O", 0.8664, 0.6614, 0.7954], ["O", 0.9166, 0.8049, 0.686], ["O", 0.6562, 0.5423, 0.8226], ["Al", 0.0144, 0.6559, 0.78], ["O", 0.9542, 0.4857, 0.7703], ["O", 0.1253, 0.6942, 0.9222], ["Al", 0.8728, 0.375, 0.939], ["O", 0.1634, 0.7894, 0.9649], ["O", 0.816, 0.9391, 0.6457], ["B", 0.7056, 0.5629, 0.621], ["O", 0.678, 0.8961, 0.8826], ["O", 0.3118, 0.2226, 0.9631], ["O", 0.732, 0.6595, 0.8957], ["O", 0.3494, 0.0319, 0.6468], ["B", 0.3542, 0.6204, 0.8625], ["O", 0.41, 0.8426, 0.8055], ["O", 0.4214, 0.177, 0.6089], ["O", 0.8035, 0.6818, 0.6095], ["B", 0.7482, 0.9974, 0.7074], ["O", 0.2905, 0.6699, 0.8462], ["O", 0.4353, 0.9223, 0.736], ["B", 0.841, 0.3048, 0.6873], ["Al", 0.6465, 0.7903, 0.7713], ["O", 0.5861, 0.9045, 0.8364], ["Al", 0.5913, 0.6471, 0.8327], ["O", 0.5156, 0.7217, 0.6502], ["B", 0.3953, 0.0453, 0.621], ["O", 0.1235, 0.2732, 0.9629], ["O", 0.1701, 0.7424, 0.7977], ["O", 0.004, 0.6859, 0.6557], ["B", 0.7604, 0.5175, 0.9516], ["O", 0.888, 0.2433, 0.9628], ["B", 0.6673, 0.1495, 0.6519], ["B", 0.414, 0.6202, 0.9549], ["O", 0.4181, 0.953, 0.6072], ["B", 0.4473, 0.6715, 0.627], ["B", 0.6534, 0.2017, 0.8995], ["O", 0.2862, 0.1452, 0.8734], ["O", 0.8213, 0.5223, 0.8774], ["B", 0.8868, 0.7587, 0.7722], ["O", 0.0185, 0.1414, 0.6535], ["O", 0.8824, 0.3047, 0.715], ["O", 0.7253, 0.4962, 0.6425], ["O", 0.4365, 0.3072, 0.6621], ["O", 0.4509, 0.5895, 0.8549], ["Al", 0.311, 0.7895, 0.9044], ["B", 0.7815, 0.5721, 0.8986], ["B", 0.7124, 0.9091, 0.8511], ["B", 0.5549, 0.8542, 0.8074], ["O", 0.9925, 0.7672, 0.7575], ["O", 0.6478, 0.9458, 0.7859], ["O", 0.5484, 0.7114, 0.7434], ["O", 0.1471, 0.9044, 0.608], ["O", 0.3305, 0.6346, 0.8917], ["B", 0.417, 0.6261, 0.7337], ["B", 0.339, 0.2052, 0.6777], ["O", 0.3015, 0.4083, 0.8939], ["O", 0.1649, 0.173, 0.9229], ["O", 0.3066, 0.5694, 0.6238], ["B", 0.0198, 0.293, 0.9496], ["O", 0.8899, 0.3671, 0.859], ["O", 0.4309, 0.8444, 0.9304], ["B", 0.3604, 0.0058, 0.6739], ["Al", 0.5476, 0.3246, 0.6358], ["O", 0.2001, 0.3302, 0.6106], ["O", 0.6459, 0.2406, 0.6371], ["O", 0.3718, 0.8968, 0.6818], ["O", 0.0566, 0.9242, 0.6511], ["B", 0.1257, 0.8308, 0.9218], ["O", 0.8383, 0.8986, 0.9308], ["O", 0.7664, 0.2882, 0.9123], ["O", 0.2101, 0.3825, 0.6569], ["O", 0.8621, 0.5228, 0.8301], ["O", 0.4166, 0.5652, 0.9305], ["O", 0.949, 0.4813, 0.6134], ["B", 0.8572, 0.4681, 0.8559], ["B", 0.2823, 0.7304, 0.7939], ["B", 0.9594, 0.0705, 0.8652], ["B", 0.9182, 0.0647, 0.6296], ["O", 0.8738, 0.0237, 0.7002], ["O", 0.0085, 0.8332, 0.9259], ["B", 0.829, 0.2046, 0.7339], ["O", 0.7323, 0.8024, 0.8441], ["B", 0.5032, 0.0297, 0.75], ["O", 0.3745, 0.9104, 0.8732], ["B", 0.0699, 0.9395, 0.6232], ["O", 0.2059, 0.1898, 0.6806], ["O", 0.5216, 0.1696, 0.9016], ["O", 0.2889, 0.63, 0.7794], ["O", 0.7333, 0.191, 0.817], ["O", 0.005, 0.5393, 0.9616], ["Al", 0.9032, 0.5143, 0.6454], ["O", 0.7966, 0.5257, 0.9246], ["O", 0.6251, 0.9012, 0.694], ["O", 0.9103, 0.4179, 0.6724], ["O", 0.8385, 0.0532, 0.8488], ["O", 0.9461, 0.9581, 0.8782], ["B", 0.1483, 0.2437, 0.6628], ["O", 0.3571, 0.1036, 0.6911], ["Al", 0.8017, 0.1976, 0.8484], ["O", 0.6211, 0.0193, 0.643], ["O", 0.5817, 0.9865, 0.9667], ["O", 0.5298, 0.6577, 0.9725], ["Al", 0.9419, 0.9681, 0.6739], ["O", 0.7346, 0.0659, 0.7305], ["B", 0.2393, 0.5058, 0.7653], ["O", 0.6806, 0.1132, 0.8786], ["Al", 0.8023, 0.837, 0.8968], ["O", 0.5723, 0.1323, 0.7659], ["Al", 0.2063, 0.2284, 0.8882], ["O", 0.0342, 0.373, 0.9286], ["O", 0.0014, 0.0065, 0.6117], ["B", 0.9879, 0.7863, 0.6659], ["O", 0.3656, 0.6638, 0.7126], ["O", 0.8767, 0.138, 0.6134], ["Al", 0.4433, 0.8374, 0.7049], ["B", 0.3448, 0.5263, 0.9064], ["O", 0.5688, 0.472, 0.6102], ["O", 0.8616, 0.2415, 0.7622], ["B", 0.2363, 0.4271, 0.6304], ["O", 0.8116, 0.8206, 0.7702], ["Al", 0.6451, 0.8918, 0.6567], ["O", 0.3257, 0.4989, 0.7468], ["B", 0.1036, 0.6678, 0.9513], ["O", 0.0229, 0.9719, 0.9641], ["O", 0.1072, 0.3902, 0.7689], ["B", 0.7869, 0.5737, 0.8175], ["B", 0.553, 0.9458, 0.94], ["Al", 0.7098, 0.1308, 0.7852], ["O", 0.0636, 0.2011, 0.8673], ["B", 0.982, 0.3839, 0.7678], ["B", 0.9547, 0.9061, 0.9408], ["O", 0.2514, 0.9261, 0.9121], ["O", 0.6628, 0.0145, 0.9218], ["O", 0.7308, 0.3856, 0.9623], ["O", 0.5522, 0.7236, 0.803], ["B", 0.6719, 0.0047, 0.8947], ["Al", 0.4014, 0.8472, 0.8428], ["O", 0.729, 0.1821, 0.6783], ["O", 0.5082, 0.7175, 0.6012], ["Al", 0.3585, 0.0599, 0.8879]]}, "definitions": "The barrier for holes is the channel's valence edge less the insulator's, and that for electrons is the insulator's conduction edge less the channel's. By our own rule, the glass's valence edge passes over one filled level for every 20 anions, which in oxides usually puts it 0.2 to 0.7 eV under the highest, and with nitrogen can put it further. Its conduction edge passes over up to as many empty levels that are spread over fewer than ten atoms.", "run_times": ["r²SCAN and HSE06 on the channel's crystal (4 atoms): 11 s on 16 vCPUs (Intel Xeon).", "melt, quench and vibrations of the glass with PET-MAD, 6 runs (125 atoms): 2,327 to 3,425 s each on 4 vCPUs (AMD EPYC).", "r²SCAN relaxation of the glass in the DFT code, 6 runs (125 atoms): 206 to 721 s each on 16 vCPUs (AMD EPYC, Intel Xeon).", "levels of the glass in the DFT code, once with HSE06 and twice with dielectric-dependent PBE0, 6 runs (125 atoms): 221 to 334 s each on 16 vCPUs (AMD EPYC).", "melt and quench of the insulator on the channel with PET-MAD, 10 runs (312 atoms): 1,132 to 2,478 s each on 16 vCPUs (AMD EPYC, Intel Xeon).", "r²SCAN relaxation of the stack in the DFT code, 10 runs (402 atoms): 334 to 1,125 s each on 16 vCPUs (AMD EPYC, Intel Xeon)."]}